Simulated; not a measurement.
{"formula": "NbSiO4", "space_group": "I4_1/amd", "property": "lattice thermal conductivity", "of": {"temperature_K": 600}, "method": {"name": "the phonons' Boltzmann equation with three-phonon, four-phonon and isotope scattering but none by spins, and wave-like tunnelling between branches, on forces from r²SCAN", "program": "The DFT code, phono3py 4.13 and FourPhonon 1.3, with our own scripts for the force constants", "known_error": "In our test of r²SCAN near 300 K on 44 crystals that are bonded in three dimensions, it lay typically 13% above single crystals' measured values and 50% above polycrystals', and one in ten was off by a factor of 2. None of those was a metal or a magnet, or held hydrogen."}, "notes": ["The crystal is taken as perfectly ordered, and any mixing of its elements on one kind of site, as in a solid solution, would usually lower the conductivity, and greatly if their masses differ widely.", "The conductivity is a mean over directions, for the perfect lattice as it is at 0 K, whether or not that survives to this temperature.", "The force constants were fitted to the forces in 76 randomly displaced supercells, with Born charges found by perturbation theory with PBEsol+U, on the crystal as relaxed in that, with a U of 3.5 eV on Nb.", "The forces are those of the antiferromagnetic state that was calculated, at 0 K. Heat that the spins carry is left out, and so is their scattering of phonons. That scattering would lower the lattice's part, above all where the spins are disordered. In our test at 300 K, MnF₂, MnO and MnTe, and NiO and Fe₂O₃ with a U, came out at 0.7 to 1.4 times their measured conductivities, but Cr₂O₃ at 3.4 times.", "The strongest bonds set the cubic forces' share, which says little of a loosely held atom.", "The carriers' medians are weighted by the heat that each mode carries, and that of the free path needn't be the product of the other two. These medians follow whichever modes still carry the heat, so more scattering can raise them.", "Branches are counted from the lowest at each wavevector.", "The phonons' mesh has 686 wavevectors, and a listed mode's share of the heat is that of all its equivalent wavevectors together. The modes nearest Γ also stand for the longer waves that the mesh misses, so their shares, and those of the lowest frequencies, depend on the mesh.", "Tunnelling between branches is in the conductivity, and is left out of the shares of the heat and of the medians.", "The heat capacity and the diffusivity too are the vibrations' alone.", "Wavevectors q are in the reciprocal axes of the conventional cell.", "The remaining notes are on the crystal's structure and ground state.", "r²SCAN can choose the wrong magnetic order, or give one to a crystal that really has none."], "caution": "The crystal's structure or ground state is in some doubt; see the notes after the results.", "values": {"conductivity_W_per_m_K": 10, "conductivity_by_axis_W_per_m_K": {"a": 8.4, "b": 8.4, "c": 13}, "isotopically_pure_conductivity_W_per_m_K": 10, "conductivity_in_100_nm_grains_W_per_m_K": 7.6, "conductivity_by_axis_within_one_100_nm_grain_W_per_m_K": {"a": 6.5, "b": 6.5, "c": 9.9}, "frequency_below_which_heat_is_carried_in_100_nm_grains_cm-1": {"50%": 126, "90%": 334}, "percent_of_heat_by_the_lowest_three_branches_in_100_nm_grains": 63, "lattice_thermal_diffusivity_mm2_per_s": 2.9, "isochoric_heat_capacity_MJ_per_m3_K": 3.39, "heat_carriers": {"median_free_path_nm": 24, "median_speed_km_per_s": 4.5, "median_lifetime_ps": 4.7, "percent_of_heat_capacity_that_carries_half_the_heat": 1.4}, "frequency_below_which_heat_is_carried_cm-1": {"50%": 112, "90%": 280}, "percent_of_heat_by_frequency_cm-1": {"0 to 50": 11, "50 to 100": 30, "100 to 150": 26, "150 to 200": 9, "200 to 250": 9, "250 to 300": 5, "300 to 350": 1, "350 to 400": 1, "400 to 450": 1, "450 to 500": 1, "over 500": 4}, "percent_of_heat_by_branch": {"1": 32, "2": 21, "3": 18, "4": 5, "5": 2, "6": 1, "7 to 36": 21}, "modes_that_carry_the_most_heat": [{"branch": 3, "at": "q = (1/7, 0, 1/7)", "equivalent_wavevectors": 8, "frequency_cm-1": 103, "speed_km_per_s": 9.4, "lifetime_ps": 7.7, "percent_of_heat": 4.4}, {"branch": 3, "at": "q = (0, 0, 1/7)", "equivalent_wavevectors": 2, "frequency_cm-1": 88, "speed_km_per_s": 10, "lifetime_ps": 13, "percent_of_heat": 3.0}, {"branch": 1, "at": "q = (1/7, 0, 1/7)", "equivalent_wavevectors": 8, "frequency_cm-1": 43, "speed_km_per_s": 4.5, "lifetime_ps": 22, "percent_of_heat": 2.9}, {"branch": 2, "at": "q = (1/7, 0, 0)", "equivalent_wavevectors": 4, "frequency_cm-1": 35, "speed_km_per_s": 4.9, "lifetime_ps": 33, "percent_of_heat": 2.7}, {"branch": 3, "at": "q = (1/7, 1/7, 1/7)", "equivalent_wavevectors": 8, "frequency_cm-1": 112, "speed_km_per_s": 8.8, "lifetime_ps": 6.1, "percent_of_heat": 2.7}, {"branch": 3, "at": "q = (1/7, 0, 0)", "equivalent_wavevectors": 4, "frequency_cm-1": 65, "speed_km_per_s": 8.7, "lifetime_ps": 7.9, "percent_of_heat": 2.1}, {"branch": 2, "at": "q = (1/7, 0, 1/7)", "equivalent_wavevectors": 8, "frequency_cm-1": 63, "speed_km_per_s": 5.7, "lifetime_ps": 9.2, "percent_of_heat": 1.9}, {"branch": 1, "at": "q = (2/7, 1/7, 0)", "equivalent_wavevectors": 8, "frequency_cm-1": 70, "speed_km_per_s": 7.5, "lifetime_ps": 6.6, "percent_of_heat": 1.8}], "heat_capacity_weighted_anharmonic_linewidth_percent_of_frequency": 2.3, "cubic_forces_at_classical_thermal_displacements_percent_of_harmonic": 16, "four_phonon_percent_of_heat_carrying_phonons_scattering": 10, "tunnelling_percent_of_conductivity": 6}, "structure": {"origin_choice": 2, "cell": {"a": 6.612, "c": 5.861}, "sites": [["Nb", "4a", 0, 0.75, 0.125], ["Si", "4b", 0, 0.25, 0.375], ["O", "16h", 0, 0.0702, 0.1876]], "relaxed_in": "r²SCAN", "starting_structure": "a calculated one from the Alexandria database"}, "ground_state": {"method": "r²SCAN", "program": "dft", "energy_above_hull_meV_per_atom": 101, "magnetic_order": "antiferromagnetic"}, "notes_on_the_results": {"notes": ["The conductivity would be 12% higher without four-phonon scattering, and 1% higher in the relaxation-time approximation.", "Our own correction for the longest sound waves, which phono3py's mesh samples poorly, gives 11% of the conductivity.", "The grains' walls are taken to scatter every phonon. The conductivity in grains includes 0.60 W/(m K) of tunnelling, which was calculated again with the walls' scattering added to the modes' widths. The values by axis within one grain include tunnelling.", "Tunnelling isn't calculated again for the mean values without four-phonon scattering and with one isotope of each element, but is held at 0.60 W/(m K).", "By the fitted force constants, the lowest optical mode at Γ is 133 cm⁻¹, moving the atoms mostly perpendicular to c, with 100% of its kinetic energy on O; and the lowest mode of the waves that double the cell, at the zone-boundary point q = (0, 0, 1), is 119 cm⁻¹, moving the atoms mostly perpendicular to c, with 48% of its kinetic energy on Nb, 33% on O and 18% on Si. A mode can be low because its atoms are heavy, so these shares needn't show which atom is held most loosely.", "A separate calculation of its harmonic spectrum, by frozen waves, found no imaginary mode at its own wavevectors.", "The remaining notes are on the crystal's structure and ground state.", "Without a U, the gap in r²SCAN of a compound with moments on an open d shell can be several times too narrow."]}, "run_times": {"this_property": ["Drawing of randomly displaced supercells: 2 s on 4 vCPUs (Intel Xeon).", "r²SCAN single point, 38 runs (spin-polarised): from 8 s (36 atoms, 18 k-points) to 60 s (60 atoms, 36 k-points) on 16 vCPUs, summing to 13 min.", "r²SCAN single point, 40 runs (spin-polarised): from 15 s (36 atoms, 12 k-points) to 2.2 min (60 atoms, 12 k-points) on 4 vCPUs, summing to 34 min.", "r²SCAN single point, 2 runs (spin-polarised): 3 s (48 atoms, 12 k-points) and 3 s (60 atoms, 9 k-points) on one H100 GPU.", "PBEsol+U single point, 5 runs (12 atoms, spin-polarised): from 3 s (45 k-points, light settings) to 21 s (7×7×7 k-mesh) on 4 vCPUs, summing to 38 s.", "PBEsol+U search for the lowest filling of the orbitals, 2 runs (12 atoms, 3×3×3 k-mesh, spin-polarised, light settings): 7 to 9 s each on 4 vCPUs.", "PBEsol+U relaxation (12 atoms, 4×4×4 k-mesh, spin-polarised, 7 steps): 7 s on 4 vCPUs (AMD EPYC 9R45).", "PBEsol+U single point with band energies, 2 runs (12 atoms, 7×7×7 k-mesh, spin-polarised): 8 s (bands at 6 k-points) and 19 s (bands at 60 k-points) on 4 vCPUs.", "PBEsol+U DFPT permittivity and Born charges with their ground state (12 atoms, 5×5×5 k-mesh, 6×6×6 k-mesh for the field's response in a reduced basis, 800-point k-mesh for the sum of the electric susceptibility, spin-polarised): 3.7 min on 4 vCPUs (Intel Xeon 6975P-C).", "phono3py and FourPhonon, phonon Boltzmann transport with three-phonon scattering and randomly sampled four-phonon processes, after a fit of force constants to given forces (12 atoms, 686 three-phonon q-points): 3.1 min on 16 vCPUs (AMD EPYC).", "Together these used 6.8 vCPU-hours and 6 s of an H100."]}}